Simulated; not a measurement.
{"formula": "La2RhCuGe2", "space_group": "P-6m2", "property": "plasma frequency and Fermi velocity", "method": {"name": "r²SCAN", "program": "The DFT code and BoltzTraP2 26.3.1", "known_error": "In our tests on 28 metals, its plasma frequencies missed the measured ones by 13% in the median and were mostly too high, most of all in the magnets Fe and FeSn, at 1.7 and 2.6 times the measured."}, "notes": ["BoltzTraP2 interpolated the bands from 768 irreducible k-points. The sums over the Fermi surface are at 300 K, without spin–orbit coupling. The plasma frequency is Drude's, unscreened. All electrons are taken to have one mean free path λ, which isn't calculated. Correlations that make electrons heavier are left out."], "structure": {"cell": {"a": 4.245, "c": 8.6}, "sites": [["La", "2g", 0, 0, 0.247], ["Rh", "1c", "1/3", "2/3", 0], ["Cu", "1f", "2/3", "1/3", 0.5], ["Ge", "1d", "1/3", "2/3", 0.5], ["Ge", "1e", "2/3", "1/3", 0]], "relaxed_in": "r²SCAN", "starting_structure": "a calculated one from the Open Quantum Materials Database"}, "values": {"plasma_frequency_eV": 3.73, "rms_fermi_velocity_1e5_m_per_s": 3.82, "resistivity_times_mean_free_path_1e-16_ohm_m2": 15.3, "lowest_plasma_frequency_eV": 2.01, "highest_plasma_frequency_eV": 4.34, "resistivity_times_mean_free_path_along_best_axis_1e-16_ohm_m2": 12.5, "resistivity_times_mean_free_path_along_worst_axis_1e-16_ohm_m2": 28.4}, "ground_state": {"method": "r²SCAN", "program": "dft", "energy_above_hull_meV_per_atom": 38, "magnetic_order": "none"}, "notes_on_the_results": {"notes": ["The plasma frequency is 4.34 eV in the ab plane and 2.01 along c, with a root mean square of 3.73. On their own k-mesh, these sums have 0.82 states per eV and atom at the Fermi level.", "The resistivity times λ is 12.5 × 10⁻¹⁶ Ω m² in the ab plane and 28.4 along c, with a harmonic mean of 15.3."]}, "run_times": {"this_property": ["r²SCAN single point with band energies, 2 runs (6 atoms, 405 k-points): 16 s (bands at 64 k-points) and 22 s (bands at 150 k-points) on 4 vCPUs (AMD EPYC).", "r²SCAN single point with band energies, 5 runs (6 atoms, 405 k-points): from 10 s (bands at 312 k-points) to 17 s (bands at 768 k-points) on 16 vCPUs (AMD EPYC), summing to 70 s.", "BoltzTraP2, band interpolation and Boltzmann transport, 4 runs (6 atoms, 6 bands): from 5 s (64 irreducible k-points) to 9 s (768 irreducible k-points) on 4 vCPUs (AMD EPYC), summing to 25 s.", "Together these used 23 vCPU-minutes."]}}